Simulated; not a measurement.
{"series": "Loss of X from MnX3 as a radical, in the gas", "what_changes": "the ligand X", "about": "These values are gathered from the members' own records, and the series may have further members that aren't given here. A pair of members is compared in the methods that have both. The methods disagree on it if two put it in opposite orders, each by more than any stated margin, and it's otherwise too close to tell if one is within that margin. Signs are counted likewise. A percentage is null where the mean size is within the margin. Agreement between methods doesn't show that they're right.", "quantities": [{"quantity": "the reaction's enthalpy at 298 K, in kJ/mol", "methods_and_checks": ["Single points, in Gaussian bases, on PBE0-D3(BJ) structures, with shared vibrational and spin–orbit terms. CCSD(T) is in a triple-zeta basis, with MP2's correction to quadruple zeta. A member may never have been made. The check that follows covers only the members that are marked as within it. On 30 measured transition metals' bond enthalpies (nearly all to F, Cl or methyl, and none of them to Zr or Hf), ωB97M-V is off by a mean of 18 kJ/mol (4.8%), and passes the marks that were set beforehand."], "members": [{"member": "MnF3 (X = F)", "note": "It's within the check.", "ωB97M-V": 308.7, "PBE0-D3(BJ)": 303.6, "r²SCAN-D4": 352.1, "ωB97M(2)": 315.9, "CCSD(T)": 294.3}, {"member": "MnCl3 (X = Cl)", "note": "It's within the check. CCSD(T) is unsure for MnCl3, whose T1 diagnostic is 0.046.", "ωB97M-V": 159.8, "PBE0-D3(BJ)": 172.3, "r²SCAN-D4": 219.5, "ωB97M(2)": 171.8, "CCSD(T)": 152.4}, {"member": "MnBr3 (X = Br)", "note": "It's within the check. CCSD(T) is unsure for MnBr3, whose T1 diagnostic is 0.041.", "ωB97M-V": 95.1, "PBE0-D3(BJ)": 121.5, "r²SCAN-D4": 167.2, "ωB97M(2)": 116.1, "CCSD(T)": 104.3}, {"member": "MnI3 (X = I)", "note": "It's within the check. In ωB97M-V, MnI3 is a mixture of spins (⟨S²⟩ is 6.88, against 6.00 for a pure quintet), and its energy isn't corrected for that.", "ωB97M-V": 70.4, "PBE0-D3(BJ)": 91.1, "r²SCAN-D4": 103.7, "ωB97M(2)": 72.9}], "agreement": {"margin": 4.0, "all methods": {"on_each_member's_sign": {"agree": 4, "disagree": 0}, "on_each_pair's_order": {"agree": 6, "disagree": 0}}, "PBE0-D3(BJ) against ωB97M-V": {"on_each_member's_sign": {"agree": 4, "disagree": 0}, "on_each_pair's_order": {"agree": 6, "disagree": 0}, "mean_difference": 13.6, "mean_absolute_difference_as_percent_of_the_mean_size": 10.2, "mean_absolute_difference_in_changes_between_members_as_percent_of_their_mean_size": 13.2}, "r²SCAN-D4 against ωB97M-V": {"on_each_member's_sign": {"agree": 4, "disagree": 0}, "on_each_pair's_order": {"agree": 6, "disagree": 0}, "mean_difference": 52.1, "mean_absolute_difference_as_percent_of_the_mean_size": 32.9, "mean_absolute_difference_in_changes_between_members_as_percent_of_their_mean_size": 17.0}, "ωB97M(2) against ωB97M-V": {"on_each_member's_sign": {"agree": 4, "disagree": 0}, "on_each_pair's_order": {"agree": 6, "disagree": 0}, "mean_difference": 10.7, "mean_absolute_difference_as_percent_of_the_mean_size": 6.7, "mean_absolute_difference_in_changes_between_members_as_percent_of_their_mean_size": 7.7}, "CCSD(T) against ωB97M-V": {"on_each_member's_sign": {"agree": 3, "disagree": 0}, "on_each_pair's_order": {"agree": 3, "disagree": 0}, "mean_difference": -4.2, "mean_absolute_difference_as_percent_of_the_mean_size": 5.5, "mean_absolute_difference_in_changes_between_members_as_percent_of_their_mean_size": 11.0}}}, {"quantity": "the length of the bond that breaks, in Å", "methods_and_checks": ["Relaxed in PBE0-D3(BJ), in the DFT code. On 33 measured gas-phase bond lengths, PBE0-D3(BJ) is off by a mean of 0.009 Å (0.5%), and passes the marks that were set beforehand."], "members": [{"member": "MnF3 (X = F)", "PBE0-D3(BJ)": 1.742}, {"member": "MnCl3 (X = Cl)", "PBE0-D3(BJ)": 2.136}, {"member": "MnBr3 (X = Br)", "PBE0-D3(BJ)": 2.289}, {"member": "MnI3 (X = I)", "PBE0-D3(BJ)": 2.623}]}]}